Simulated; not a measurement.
{"formula": "BaRuCl6", "space_group": "C2/c", "property": "Mössbauer parameters", "of": {"nucleus": "99Ru"}, "method": {"name": "r²SCAN+rVV10", "program": "dft", "known_error": "In our tests its isomer shifts missed 11 measured ones by 0.06 mm/s on average, of a range of 1.9."}, "notes": ["The parameters are for atoms at rest. Velocities are for the γ ray of 89.4 keV. The coupling is eQVzz, for the excited level's tabulated quadrupole moment Q of +231 mb (Stone, IAEA, INDC(NDS)-0833, 2021).", "The hyperfine field rests on the calculated magnetic order, leaves out its orbital and dipolar parts, which can be as large, and isn't given as a value. In our tests on two oxides, with parallel spins, it was 0.9 and 2.9 times the measured one.", "The isomer shift is against Ru metal, from the density at the nucleus by a straight line that is fitted to the measured shifts of 11 sites. Four of those are complex ions, which we calculated in salts of our own choice. We haven't compared this nucleus's calculated couplings with measured ones.", "The gradients are those of the magnetic state, whose order, uneven filling of the orbitals or slight distortion can give a site a gradient or an asymmetry that the structure's symmetry forbids.", "The gradient at Ru depends on how its open d shell is filled, which spin–orbit coupling, left out here, can change. In our tests on four salts of Fe with nearly degenerate d orbitals, the splittings were mostly 1.6 to 3 times too large.", "The remaining notes are on the crystal's structure and ground state.", "Without a U, the gap in r²SCAN+rVV10 of a compound with moments on an open d shell can be several times too narrow.", "r²SCAN+rVV10 can choose the wrong magnetic order, or give one to a crystal that really has none."], "caution": "The crystal's structure or ground state is in some doubt; see the notes after the results.", "structure": {"cell": {"a": 9.469, "b": 8.425, "c": 10.656, "beta": 93.96}, "sites": [["Ba", "4e", 0, 0.5174, 0.25], ["Ru", "4c", 0.25, 0.25, 0], ["Cl", "8f", 0.0246, 0.1795, 0.9282], ["Cl", "8f", 0.186, 0.4802, 0.5075], ["Cl", "8f", 0.1932, 0.2096, 0.2102]], "relaxed_in": "r²SCAN+rVV10", "starting_structure": "a calculated one from the Alexandria database"}, "values": {"sites": {"Ru": {"isomer_shift_mm_per_s": -0.38, "quadrupole_coupling_mm_per_s": 1.31, "Vzz_1e21_V_per_m2": 16.8, "asymmetry": 0.09, "Vzz_axis": "at 13° to its shortest bond (to Cl)", "contact_hyperfine_field_T": null}}}, "ground_state": {"method": "r²SCAN+rVV10", "program": "dft", "energy_above_hull_meV_per_atom": 0, "magnetic_order": "antiferromagnetic"}, "notes_on_the_results": {"notes": ["At Ru the calculation gives a contact hyperfine field of size 32.5 T.", "By Löwdin's projections, Ru's d orbitals hold 6.57 electrons, and dxy + dx²−y² − (dxz + dyz)/2 − dz² is +0.60, with z along the axis of Vzz. These counts move charge from anions to cations, so they compare only between sites with like neighbours, and to about 0.03 electron. A positive imbalance makes Vzz more positive, but uneven p orbitals, which aren't counted, often outweigh it.", "The remaining notes are on the crystal's structure and ground state.", "The ground state leaves out spin–orbit coupling, which is strong on Ru, and can change or remove the moments, and with them the order and any gap."]}, "run_times": {"this_property": ["r²SCAN+rVV10 single point with electric field gradients (32 atoms, 48 k-points, spin-polarised): 27 s on 16 vCPUs (AMD EPYC).", "r²SCAN+rVV10 single point (32 atoms, 48 k-points, spin-polarised): 55 s on 16 vCPUs (AMD EPYC).", "Together these used 22 vCPU-minutes."]}}